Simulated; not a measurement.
{"formula": "Cs6OsP4", "space_group": "P6_3mc", "property": "relaxed structure and formation energy", "method": {"name": "r²SCAN+rVV10", "program": "dft"}, "notes": ["A learned potential took the relaxation's first steps, and DFT finished it. No distortion of lower symmetry was looked for, except any that an order of spins or orbitals brings, so the crystal may be unstable against one.", "The values with spin–orbit coupling rest on a further run, with no atom moved and the spins started along c. All the others leave it out.", "The hull is built from a list of measured and predicted phases of these elements, in the same method. Most of those were relaxed by a learned potential and then loosely by DFT, which in a few left the potential's cell as it was.", "In our tests the cohesive energies of 22 transition metals missed by 0.4 eV per atom on average, and a compound carries its elements' errors in proportion.", "A label such as Cs1 counts that element's sites, in the structure's order.", "The formation energy is relative to bcc Cs, hcp Os and black P (measured enthalpies usually start from red P or else from white P, which lies higher).", "Our list of phases has no other structure of this formula, so none was compared.", "The magnetic orders were compared without spin–orbit coupling, which is strong on Os, and can change which is lowest.", "r²SCAN+rVV10 can give a metal moments that are too large, or that the real one lacks, and can choose the wrong order."], "caution": "Some of these results are doubtful; see the notes after them.", "structure": {"cell": {"a": 10.638, "c": 8.591}, "sites": [["Cs", "6c", 0.1441, 0.8559, 0], ["Cs", "6c", 0.4627, 0.5373, 0.3109], ["Os", "2b", "1/3", "2/3", 0.7087], ["P", "2b", "1/3", "2/3", 0.9713], ["P", "6c", 0.2173, 0.7827, 0.6266]], "relaxed_in": "r²SCAN+rVV10", "before_relaxation": {"source": "a guess, made by putting other elements into another crystal's structure, and relaxing or resizing it with learned potentials", "space_group": "P6_3mc", "cell": {"a": 10.74, "c": 8.736}, "sites": [["Cs", "6c", 0.143, 0.857, 0], ["Cs", "6c", 0.4622, 0.5378, 0.3191], ["Os", "2b", "1/3", "2/3", 0.7191], ["P", "2b", "1/3", "2/3", 0.9762], ["P", "6c", 0.2193, 0.7807, 0.6353]]}}, "values": {"formation_energy_eV_per_atom": -0.452, "energy_above_hull_meV_per_atom": 26, "cohesive_energy_eV_per_atom": 2.95, "band_gap_eV": 0.0, "states_at_fermi_level_per_eV_per_atom": 0.29, "unenhanced_sommerfeld_coefficient_mJ_per_K2_per_mol_of_atoms": 0.68, "density_g_per_cm3": 4.38, "volume_Å3_per_atom": 38.27, "magnetic_order": "antiferromagnetic", "kind_of_order_is_decided_in_this_method": true, "net_moment_μB_per_formula_unit": 0.0, "formation_energy_with_spin_orbit_eV_per_atom": -0.451, "band_gap_with_spin_orbit_eV": 0.0, "states_at_fermi_level_with_spin_orbit_per_eV_per_atom": 0.34, "dimensions_of_bonding": 3, "is_polar": true, "nearest_neighbours_Å": {"Os–P": 2.25, "Cs–P": 3.48}, "neighbours": {"Cs1": "4 P (1 at 3.48, 1 at 3.50 and 2 at 3.69 Å) [CsP₄, with angles of 63, 101, 110 and 140°]", "Cs2": "6 P at 3.54 to 4.00 Å, 1 Os at 3.86 Å and 6 Cs (2 at 3.98, 2 at 4.08 and 2 at 4.13 Å)", "Os": "4 P (3 at 2.25 and 1 at 2.26 Å) [OsP₄ tetrahedron]", "P1": "1 Os at 2.26 Å and 9 Cs (3 at 3.50, 3 at 3.77 and 3 at 4.00 Å)", "P2": "1 Os at 2.25 Å and 7 Cs at 3.48 to 3.69 Å"}, "lowest_mixture_of_other_formulas": [{"formula": "Cs3P2", "space_group": "C2/c", "share_of_atoms": 0.606, "formation_energy_eV_per_atom": -0.523, "structure_is_by_analogy": true}, {"formula": "CsOsP", "space_group": "P4/nmm", "share_of_atoms": 0.273, "formation_energy_eV_per_atom": -0.433, "structure_is_by_analogy": true}, {"formula": "Cs3P", "space_group": "P6_3cm", "share_of_atoms": 0.121, "formation_energy_eV_per_atom": -0.35, "structure_is_by_analogy": true}], "energy_above_that_mixture_meV_per_atom": 26}, "notes_on_the_results": {"notes": ["The states at the Fermi level are averaged over about 0.1 eV. Its bands overlap so little that this average may be what gives it most of them, so they and the Sommerfeld coefficient are only rough.", "The relaxed crystal is itself among the listed phases, one built by analogy with a form of Cs₆ReP₄.", "Any gap is under 0.05 eV, as the valence and conduction bands touch or nearly do. They are at most 0.04 eV apart.", "With spin–orbit coupling it has no gap, as the valence and conduction bands touch."], "on_the_method": {"known_error": "On compounds with a large volume per atom in our tests, it missed measured formation enthalpies by 0.06 eV per atom and volumes by 1.7% on average. Its competing phases and elements may have used any of our builds. Put on one zero, their energies agreed within 0.13 meV per atom in nine of ten, but about one magnetic run in fifty ended in another state."}}, "run_times": {"relaxation_and_ground_state": ["The learned potential PET-MAD, first guess at the structure, which DFT may not use (22 atoms): 16 s on 4 vCPUs (AMD EPYC).", "r²SCAN+rVV10 single point, 8 runs: from 25 s (22 atoms, 4×4×4 k-mesh, light settings) to 94 s (44 atoms, 32 k-points, spin-polarised, light settings) on 16 vCPUs (Intel Xeon), summing to 6.7 min.", "r²SCAN+rVV10 relaxation, 5 runs (spin-polarised): from 35 s (22 atoms, 6×6×6 k-mesh, 2 steps) to 7.2 min (44 atoms, 108 k-points, 2 steps) on 16 vCPUs, summing to 12 min.", "r²SCAN+rVV10 single point with band energies, 2 runs (44 atoms, 108 k-points, spin-polarised): 9.3 min (bands at 35 k-points) and 14 min (bands at 66 k-points) on 16 vCPUs (Intel Xeon).", "r²SCAN+rVV10 single point with density of states (44 atoms, 16 k-points, 128-point k-mesh for the density of states, spin-polarised): 9.3 min on 16 vCPUs (Intel Xeon).", "r²SCAN+rVV10+SOC single point with density of states (44 atoms, 16 k-points, 128-point k-mesh for the density of states): 96 min on 16 vCPUs (Intel Xeon).", "r²SCAN+rVV10+SOC single point with band energies (44 atoms, 16 k-points, bands at 12 k-points): 4.4 min on 16 vCPUs (Intel Xeon).", "Together these used 41 vCPU-hours."]}}